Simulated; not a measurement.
{"formula": "Ca3AuIn3Si2", "space_group": "P-62m", "property": "optical response and colour of a metal", "method": {"name": "r²SCAN", "program": "dft", "known_error": "In our tests on 21 metals, its reflectance near 633 nm missed the measured one by 4 percentage points in the median, but by 19 to 28 in copper, TiN and AuAl₂, and in an earlier test by 38 in VN."}, "notes": ["The spectrum is that of independent particles, without local fields or spin–orbit coupling. The free electrons' damping isn't calculated, but taken as 0.1 eV. The transitions between bands are smeared by 0.1 eV, and their lifetimes, which would smooth peaks and dips, are left out.", "A reflectance is a flat surface's at normal incidence, and the colour is that of its mirror reflection in daylight. They and ε are means over polarisations. The film is free-standing and has that mean ε, and the sunlight is AM1.5G. The sphere is far smaller than the wavelength, and a value for a range is a mean over photon energy. The dip is the lowest clear local minimum from 390 to 750 nm, and its place is only rough.", "The lowest plasmon is taken as the first energy at which ε₁ rises through zero with an ε₂ under 2, or under 5 if that zero is sharp. The strongest peak of energy loss can lie far higher. Over 8 eV ε₁ often grazes zero, so the plasmon can be many eV wide, and another zero could have counted. Its energy hasn't been tested against measurement."], "values": {"unscreened_plasma_energy_of_free_electrons_eV": 2.59, "least_unscreened_plasma_energy_over_polarisations_eV": 2.54, "polarisation_of_plasmon_and_onset": "none, as they are those of the mean ε", "lowest_plasmon_eV": 12.45, "interband_onset_eV": null, "reflectance_percent": {"450 nm": 58, "550 nm": 61, "633 nm": 56, "650 nm": 54}, "permittivity_at_633_nm": {"ε1": 11, "ε2": 30}, "dip_in_reflectance": {"wavelength_nm": 670, "reflectance_percent": 53}, "interband_ε2": {"0.5 eV": 7.5, "0.75 eV": 9.2, "1 eV": 16, "1.25 eV": 32, "1.5 eV": 36, "2 eV": 32, "3 eV": 15, "5 eV": 4.9}, "colour_CIELAB": {"L*": 82, "a*": -4, "b*": 2, "C*": 4}, "sunlight_absorbed_by_an_opaque_piece_percent": 44, "daylight_through_a_10_nm_film_percent": 14, "width_of_hyperbolic_range_eV": 0.0, "absorption_of_a_small_sphere_in_water_um2_per_um3": {"400 to 700 nm": 13, "700 to 1350 nm": 3.0}, "mean_interband_ε2_from_800_to_2500_nm": 21}, "structure": {"cell": {"a": 7.311, "c": 4.481}, "sites": [["Ca", "3f", 0.4177, 0, 0], ["Au", "1a", 0, 0, 0], ["In", "3g", 0.7474, 0, 0.5], ["Si", "2d", "1/3", "2/3", 0.5]], "relaxed_in": "r²SCAN", "starting_structure": "a calculated one from the Alexandria database"}, "ground_state": {"method": "r²SCAN", "program": "dft", "energy_above_hull_meV_per_atom": 61, "magnetic_order": "none"}, "notes_on_the_results": {"notes": ["The free electrons' plasma energy is 2.59 eV (2.6 across c and 2.5 along c). The mean ε₁ first rises through zero at 0.44 eV, but with an ε₂ of 15 that is too damped to count as a plasmon. The lowest zero that is sharp, or has little loss, is the plasmon at 12.45 eV.", "Up to 8 eV, the mean ε₂ of the transitions between bands has local peaks of 40 at 1.4 eV and 31 at 2.1 eV. It is already over 1 at 0.3 eV, the lowest energy that is looked at, so no onset is given. A clear window, in which it stays under 1 just above the plasmon, is looked for only where the plasmon lies under 5 eV.", "The absorption of a small sphere of it in water has no strong, clear peak between 0.5 and 5 eV, but rises to 117 μm² per μm³ by 5 eV. The sphere's plasmon needs ε₁ near −3.5 and a small ε₂.", "From 2.94 eV to 4.18 eV, ε₁ is negative for one polarisation and positive for another, and that is the widest of several such stretches. But to count as hyperbolic it has to be larger in size than ε₂ in both, and no such range is 0.05 eV wide. Within that stretch it comes nearest at 3.36 eV, where ε is −11 + 14i across c and 5.5 + 8.3i along c."]}, "run_times": {"this_property": ["r²SCAN single point with independent-particle optics (9 atoms, 360 k-points, 123 bands, k·p interpolation between the k-points): 45 s on 4 vCPUs (AMD EPYC)."]}}